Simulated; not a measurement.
{"formula": "HoN", "space_group": "Fm-3m", "property": "relaxed structure and ground state", "method": {"name": "r²SCAN+rVV10", "program": "our DFT code", "in_general": "The crystal is relaxed with density functional theory in our DFT code, a plane-wave PAW code, using r²SCAN+rVV10, with spin. That is r²SCAN, a meta-GGA functional, with the nonlocal rVV10 term for dispersion forces. DFT starts from a learned potential's guess (PET-MAD or PET-OMat) where that lies near the starting structure, and from the starting structure too where the guess goes far. A few collinear magnetic orders are tried wherever a moment survives, and the relaxation keeps the starting symmetry unless such an order lowers it. All this is at 0 K, for perfectly ordered crystals, without zero-point energy, spin–orbit coupling or a Hubbard U.", "caveats": ["Holding 4f in the core leaves false steps in formation energy. Beyond La's own error against measurement, our sesquioxides in plain r²SCAN are bound too weakly by 0.4 eV for each Pr, 0.25 for Nd and 0.1 for Sm, and too strongly by up to 0.1 for Tb to Er and 0.2 for Tm.", "The steps are smaller in alloys. The energy above competing phases mostly cancels these steps. A frozen 4f shell overstates the lanthanides' contraction. In our r²SCAN tests against measured cells, insulators' volumes were typically 2% too large with Pr or Nd and 1 to 2% too small with Dy to Tm, against 0.5% too large with Y, La or Lu.", "Our PAW files hold the 4f electrons of Ho in the core, as those of a trivalent ion, so its 4f moments and levels are left out unless a method treats that shell by name."]}, "notes": ["Ho is calculated as trivalent, with its 4f electrons held in the core, so their moment and levels are left out. Its PAW file is pslibrary's, regenerated by Quantum ESPRESSO 7.5's atomic code with an added f projector that was set by agreement with VASP.", "Holding 4f in the core leaves false steps in formation energy. Beyond La's own error against measurement, our sesquioxides in plain r²SCAN are bound too weakly by 0.4 eV for each Pr, 0.25 for Nd and 0.1 for Sm, and too strongly by up to 0.1 for Tb to Er and 0.2 for Tm. Gd's and Lu's, with 4f in the valence, are 0.15 and 0.2 too weak on that scale. The steps are smaller in alloys. The energy above competing phases mostly cancels these steps. A frozen 4f shell overstates the lanthanides' contraction. In our r²SCAN tests against measured cells, insulators' volumes were typically 2% too large with Pr or Nd and 1 to 2% too small with Dy to Tm, against 0.5% too large with Y, La or Lu."], "structure": {"cell": {"a": 4.837}, "sites": [["Ho", "4a", 0, 0, 0], ["N", "4b", 0.5, 0.5, 0.5]], "relaxed_in": "r²SCAN+rVV10", "starting_structure": "a measured one from the Crystallography Open Database", "before_relaxation": {"space_group": "Fm-3m", "cell": {"a": 4.87}, "sites": [["Ho", "4a", 0, 0, 0], ["N", "4b", 0.5, 0.5, 0.5]]}}, "values": {"volume_Å3_per_atom": 14.14, "density_g_per_cm3": 10.51, "band_gap_eV": 0.36, "least_direct_gap_eV": 0.76, "magnetic_order_without_4f_moments": "none"}, "measured": ["Measured at an unlisted temperature: a = 4.870 Å (Child et al., Physical Review 131, 922, 1963; COD 1537714). The relaxed volume is 2.0% smaller."], "notes_on_the_results": {"notes": ["Relaxed HoN: space group Fm-3m, 2 atoms in the primitive cell, 14.14 Å³ per atom, 10.51 g/cm³", "Neighbours: Ho has 6 N at 2.42 Å and 12 Ho at 3.42 Å [HoN₆ octahedron]. N has 6 Ho at 2.42 Å.", "Formation energy: −2.128 eV per atom, from hcp Ho (space group P6_3/mmc) and N₂ molecules.", "Magnetism: no moments survive from a start with parallel spins. Ho's 4f moment is left out, since its 4f electrons are held in the core.", "Band gap (r²SCAN+rVV10): 0.36 eV, indirect, from Γ to X. The least direct gap is 0.76 eV, at X."]}, "run_times": {"this_calculation": ["Our DFT code, r²SCAN+rVV10 single point, 3 runs (2 atoms): from 1 s (11×11×11 k-mesh) to 2 s (3,456 k-points) on 4 vCPUs (AMD EPYC), summing to 5 s.", "Our DFT code, r²SCAN+rVV10 relaxation (2 atoms, 9×9×9 k-mesh, 4 steps): 3 s on 4 vCPUs (AMD EPYC).", "Our DFT code, r²SCAN+rVV10 single point with band energies, 2 runs (2 atoms, 9×9×9 k-mesh): 1 s (bands at 5 k-points) and 2 s (bands at 146 k-points) on 4 vCPUs (AMD EPYC).", "Together these used 44 vCPU-seconds."]}}